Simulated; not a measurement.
{"fragment": "CH3CH2CH2C", "formula": "C4H7", "face": "tetragonal WSi₂(112)", "about": "Part of a network of reactions for the thermal atomic layer deposition of WSi2 on itself. The slab was cut from the crystal at rev-vdW-DF2's lattice (a = 3.226, c = 7.858 Å), and is 8.4 Å thick, with its lowest 57% of atoms held and Si outermost. In rev-vdW-DF2 it had the lowest surface energy of 19 endings of 9 low-index faces that aren't polar, each in its smallest cell, at chemical potentials midway between those of the film's equilibria with its two neighbouring solids. In rev-vdW-DF2's tests of this slab with Cl, CO and an adatom, a finer k-mesh than the energies' moved an energy of adsorption by up to 0.005 eV (0.3%), a wider cell (where the site was the same) by 0.04 eV (2.4%), and more held layers by 0.09 eV (5.5%), where the percentages are of those energies' mean size. Its outer atoms shift off their symmetric places, in patterns that lie within 0.02 eV a cell of one another. The film is taken to be this form of the crystal, though it may grow in another, or be amorphous.", "method": "Plane-wave PAW DFT. rev-vdW-DF2 made the structures and vibrations, from starts that learned potentials proposed, and r²SCAN+rVV10, optB88-vdW and RPBE are single points on those structures. optB88-vdW is close kin to rev-vdW-DF2, so their agreement shows little, and RPBE has no dispersion, so it binds large fragments too weakly. A star marks what is adsorbed. Each fragment is alone in its cell on a clean face, where a film that grows is crowded and rough. Energies are electronic, with no zero-point energy unless they say so. The slab is W24Si60, with its lowest 48 atoms held, in a cell of 1.24 nm² by 25 Å, with a dipole correction. Its k-mesh is 2×2 shifted for structures and 3×3 for energies, which are extrapolated from a Gaussian smearing of 0.2 eV. Each energy had a search for lower electronic states. rev-vdW-DF2's also tested for a magnet, and the other methods have spin only where it found one. Free molecules and solids were relaxed in rev-vdW-DF2 too, in cells and meshes of their own, and each method has one cutoff for them and the slab. Atoms count as bonded within 1.22 times the sum of their covalent radii plus 0.1 Å, and hollows of different stacking aren't told apart. Wavenumbers are with the slab held still, so by the reduced mass the stretch of a bond to one of its atoms is too low, by up to about half where that atom is much the lighter.", "search": "The learned potential PET-MAD relaxed 112 starts, which were made by docking it at random sites. It then tried 64 changes to the lowest. Another learned potential relaxed 144 more starts. DFT relaxed 4 of the proposed structures.", "known_errors": ["Against 9 binding energies of H, O and small molecules on Ru, Rh and Ir, derived from measurements, the mean absolute error was 0.33 eV (29% of the mean size) in rev-vdW-DF2, 0.49 (43%) in r²SCAN+rVV10, 0.33 (29%) in optB88-vdW and 0.29 (25%) in RPBE. In rev-vdW-DF2, all of them were too strong. RPBE's error is mostly that of NH₃ and two alkanes, which it binds too weakly or not at all. In rev-vdW-DF2, 7 differences between them of over 0.2 eV (0.61 on average) were 25% off, and 100% had the right sign. So rev-vdW-DF2 missed our pass mark (0.2 eV and 25%, with differences under 50% off and 85% right in sign). Trends between faces are barely tested. No measured case had a halogen, a precursor or a large ligand, or was on Mo or a compound.", "A random 75 early fragments were searched again, about three times as hard and from another seed. In rev-vdW-DF2 that found a state over 0.1 eV lower (3% of a mean formation energy) in 6 of them, by at most 0.8 eV. The larger ones among them had had about 50 to 65 starts on PET-MAD, where later ones have 112."], "first_starts_that_became_something_else_on_PET-MAD": {"CH3CH2CHCH*": 1, "CH3CH2CCH* + H*": 1}, "formation_energy_eV": {"reaction": "4 CH4(g) → CH3CH2CH2C* + 4.5 H2(g)", "rev-vdW-DF2": 2.43, "r²SCAN+rVV10": 2.76, "optB88-vdW": 2.39, "RPBE": 3.68, "range": "1.29 eV, 46% of their mean size (0.37 eV without RPBE)", "signs": "agree"}, "in_rev-vdW-DF2": {"bonded": "C to 2 Si and 1 W", "bonds_to_the_slab_Å": {"C1–Si(s)": [1.84, 1.87], "C1–W(s)": [2.29]}, "own_bonds_Å": {"C1–C2": 1.52, "C2–C5": 1.54, "C5–C8": 1.53}, "bader_charge_e": -1.61, "bader_charges_e": {"C1": -1.67, "C2": 0.07, "C5": 0.06, "C8": 0.02}, "work_function_eV": {"clean": 4.63, "with_it": 4.37}, "d_band_centre_of_the_bonded_atoms_when_clean_eV": -0.31, "largest_move_of_a_slab_atom_Å": 0.5, "wavenumbers_cm-1": "41 70 106 154 202 269 357 394 525 645 758 845 872 988 1051 1077 1081 1207 1238 1290 1323 1360 1416 1426 1443 1448 2886 2903 2923 2930 2947 2987 3002", "poses_and_their_eV_above_it_on_the_structures_mesh": [["C to 2 Si and 1 W", 0.0], ["C to 2 Si and 1 W", 0.05]], "structure_Å": "C1 0.00 0.00 0.60; C2 -0.46 -0.28 2.02; H3 0.19 -1.06 2.46; H4 -1.48 -0.72 1.99; C5 -0.49 0.95 2.94; H6 -1.24 1.66 2.55; H7 -0.85 0.63 3.93; C8 0.86 1.66 3.09; H9 1.64 0.96 3.41; H10 1.18 2.11 2.14; H11 0.79 2.46 3.83; W(s) -0.05 -1.44 -1.18; Si(s) -1.02 1.06 -0.50; Si(s) 1.79 0.11 0.08"}, "run_times": ["a search for a fragment's poses with the learned potential PET-MAD (95 atoms): 786 s on 16 vCPUs (Intel Xeon).", "relaxations with a learned potential, and not DFT (95 atoms): 21 s on one shared H100.", "rev-vdW-DF2 relaxation of a slab, 5 runs (84 to 95 atoms): 26 to 226 s each on 16 vCPUs (AMD EPYC).", "rev-vdW-DF2 single point on a slab, with a search for lower electronic states, 3 runs (84 to 95 atoms): 16 to 210 s each on 16 vCPUs (AMD EPYC).", "r²SCAN+rVV10 single point on a slab, with a search for lower electronic states, 2 runs (84 to 95 atoms): 82 to 94 s each on 16 vCPUs (AMD EPYC).", "optB88-vdW single point on a slab, with a search for lower electronic states, 2 runs (84 to 95 atoms): 29 to 38 s each on 16 vCPUs (AMD EPYC).", "RPBE single point on a slab, with a search for lower electronic states, 2 runs (84 to 95 atoms): 19 to 71 s each on 16 vCPUs (AMD EPYC, Intel Xeon).", "rev-vdW-DF2 force constants of an adsorbate by finite differences in the DFT code, 2 runs (95 atoms): 1,005 to 1,164 s each on 16 vCPUs (Intel Xeon)."]}